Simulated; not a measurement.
{"formula": "CsCr(CO3)2", "space_group": "R-3", "property": "effective masses", "method": {"name": "r²SCAN+U without spin–orbit coupling or phonons, as the bare bands' conductivity masses, averaged over each edge's carriers at 300 K", "program": "The DFT code and BoltzTraP2 26.3.1"}, "notes": ["A carrier's mass is the harmonic mean over directions.", "The distance to the next band is the least at one k-point, among the states within 0.1 eV of the edge.", "A density-of-states mass is that of one band with both spins which would hold as many carriers.", "The moments are held in their order, which a real crystal may have lost at 300 K. Another order, even of nearly the same energy, can halve or double a heavy mass.", "Values are capped at 50 mₑ. A heavier mass is only rough, and the interpolation's noise can make it far too light.", "These masses can depend strongly on the U, and with the same U two codes differed by a quarter in one of our tests. Real carriers in such a crystal may hop as small polarons, which are left out.", "Coordinates of k are in the reciprocal axes of the conventional cell.", "The remaining notes are on the crystal's structure and ground state.", "In our tests on oxides, the gap in r²SCAN with a U missed measured ones by 0.5 eV on average, and was about as often too wide as too narrow.", "r²SCAN+U can choose the wrong magnetic order, or give one to a crystal that really has none."], "caution": "Some of these results are doubtful; see the notes after them.", "values": {"electron_mass_mₑ": 3.9, "electron_masses_by_direction_mₑ": {"in the ab plane": 2.6, "along c": "over 50"}, "electron_density_of_states_mass_mₑ": 6.7, "effective_density_of_conduction_states_at_300_K_per_cm3": 4.4e+20, "conduction_bottom_at": "zone-boundary point k = (0, 0.5, 1)", "distance_to_the_next_conduction_band_of_its_spin_eV": 0.37, "distance_to_the_conduction_bottom_of_the_other_spin_eV": 0.7, "hole_mass_mₑ": 6.3, "hole_masses_by_direction_mₑ": {"in the ab plane": 4.5, "along c": 31}, "hole_density_of_states_mass_mₑ": 13, "effective_density_of_valence_states_at_300_K_per_cm3": 1.2e+21, "valence_top_at": "near k = (0.31, 0.24, 1.5)", "distance_to_the_next_valence_band_of_its_spin_eV": 0.0, "distance_to_the_valence_top_of_the_other_spin_eV": 0.49}, "structure": {"cell": {"a": 4.803, "c": 20.67}, "sites": [["Cs", "3a", 0, 0, 0], ["Cr", "3b", 0, 0, 0.5], ["C", "6c", 0, 0, 0.2193], ["O", "18f", 0.0442, 0.4286, 0.8882]], "relaxed_in": "r²SCAN+U (U = 1 eV on Cr)", "starting_structure": "a calculated one, made by putting other elements into a structure from the Materials Project or the Crystallography Open Database and relaxing it with the learned potential PET-OMat"}, "ground_state": {"method": "r²SCAN+U", "program": "dft", "energy_above_hull_meV_per_atom": 0, "magnetic_order": "ferromagnetic", "kind_of_order_is_decided_in_this_method": false}, "notes_on_the_results": {"notes": ["Electrons, whose edge lies at the zone-boundary point k = (0, 0.5, 1): 2.64 mₑ in the ab plane and 110 along c, with a harmonic mean of 3.91. Their density-of-states mass, that of one band with both spins which would hold as many carriers as all their valleys do, is 6.75 mₑ. At the edge's own wavevector, the next band of its spin lies 0.72 eV higher. Among the states within 0.1 eV of the edge, that vertical distance falls to about 0.37 eV. The other spin's edge lies about 0.70 eV higher.", "The remaining notes are on the crystal's structure and ground state.", "The magnetic order is undecided, since the lowest states are too close to rank with confidence."], "on_the_method": {"known_error": "We have no test on magnets or on bands as narrow as its electrons' and holes', whose masses depend strongly on the functional and the U, and whose real carriers often hop as small polarons."}}, "run_times": {"this_property": ["r²SCAN+U single point with band energies, 6 runs (10 atoms, 338 k-points, spin-polarised): from 7 s (bands at 1 k-point) to 21 s (bands at 320 k-points) on 16 vCPUs (AMD EPYC), summing to 89 s.", "BoltzTraP2, band interpolation and Boltzmann transport (10 atoms, 6 bands, 594 irreducible k-points): 8 s on 4 vCPUs (AMD EPYC).", "Together these used 24 vCPU-minutes."]}}